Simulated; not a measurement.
{"film": "amorphous Nb₂O₅", "guest": "Fe", "method": "Plane-wave PAW DFT in our DFT code, at Γ, in fixed periodic cells with one added atom of the guest. Many starts were proposed by a learned potential, and r²SCAN found every structure here, with a cutoff of 330 eV, coarse grids and a held total spin. Energies are single points at those structures, with a free spin and the program's search for lower electronic states, in r²SCAN, r²SCAN+rVV10 and PBEsol at 570 eV, and in HSE06 and DD-PBE0 at 510 eV. (The cutoffs are smooth, and the program's warnings quote their upper ends, 10% higher.) Another method may prefer another site, spin or path than r²SCAN's. DD-PBE0 is PBE0 with 1/ε∞ of exact exchange, here 0.21. A full shell with a wide gap was tested for a magnetic state only in r²SCAN. There is no spin–orbit coupling, and no thermal or zero-point term. A cell's highest filled and lowest empty Kohn–Sham levels are given where they lie at the guest, shifted for its images, which can put them outside the gap.", "cells": "The film is modelled by 6 periodic cells, with no surface, which were chosen from 8 for a low energy and a wide gap. First the learned potential PET-MAD-S 1.6 quenched them from the melt at a median rate of about 60 K/ps, with springs to keep hot anions from pairing. r²SCAN, in an earlier build of our DFT code, then aged each by keeping whichever of over 100 local disturbances lowered it, and r²SCAN+rVV10 relaxed it to zero stress. This record uses 2 of them.", "check_against_measurements": "We found no measured energy of solution or charge level to check these against. Ten ions' bonds in silica, two silicate glasses and As₂Se₃ were a mean of 3.7% from those in X-ray absorption, and mostly too long, which missed our mark of 3%. The measured ions have compensating charges nearby, which these lack, and six are in a glass of another composition.", "known_errors": "Cells scatter by a median 0.14 eV, and in 10 trials another seed's first search moved the stablest energy by a mean of 0.15 eV (each about 6% of a typical one), and at worst by 0.65 eV. In cells four times as large, 9 energies at charge +1 moved by a mean of 0.02 eV (about 1%), 16 at +2 by 0.10 eV (2%), and 10 at higher charges by 0.25 eV (5%), and at worst by 0.53 eV. About a tenth of charged sites have a potential that is centred away from the guest, and can be further off. VASP's r²SCAN, at the same structures, differed from 21 energies of solution by a mean of 0.04 eV (1.5%). A search twice as hard found a site over 0.1 eV lower for 16 of 81 charges, and ended that much higher for 3. Real films have rarer and deeper sites, and other defects, than a few small cells do, and their density may differ.", "film_alone": {"atoms_in_a_cell": {"Nb": 30, "O": 75}, "density_g_per_cm3": 4.68, "r²SCAN_permittivity_at_Γ_as_a_median_of_three_cells": {"static": 28.26, "optical": 4.8}, "gap_at_Γ_eV": {"r²SCAN": 3.12, "r²SCAN+rVV10": 3.12, "PBEsol": 2.72, "HSE06": 4.12, "DD-PBE0": 4.53}}, "definitions": "An energy of solution is that of moving one atom from its own crystal (ferromagnetic bcc Fe, relaxed in each semilocal method on a dense mesh), or from the vacuum, to the lowest site found in a cell. Any electrons go to or from the middle of that method's gap. A real contact sets another Fermi level, and each eV higher adds the charge × 1 eV, so a negative energy needn't mean that the metal dissolves. A charge is the whole cell's, and needn't be the guest's oxidation state. Its images are corrected by Kumagai and Oba's scheme. Charges from −1 to +3 were tried. A learned potential relaxed over 100 starts in a cell, in its voids and its bonds, and at each charge r²SCAN relaxed the lowest few and some others. In cell 1 r²SCAN also started from low sites found there for Au, Ir and Zn. In cell 2 r²SCAN also started from low sites found there for W and Mo. The guest replaces no atom, so a slow reaction with the film could end lower. A charge has values only if r²SCAN leaves no loose electron, hole or spin in the film in at least half of the cells, though the film's own bonds may take up or give a pair of electrons. A level under 0 or over the gap lies in a band. Two of the film's atoms count as bonded up to 0.33 Å over their covalent radii's sum, unless both are Si, Ge, B or P and they share two or more N, O or C neighbours. A bond is listed as broken or made only if their distance also changes by over 0.5 Å, and a metal's contacts with metals, Si or Ge aren't listed.", "stablest_charge_at_mid-gap": {"r²SCAN": "+3", "r²SCAN+rVV10": "+3", "PBEsol": "+3", "HSE06": "+3", "DD-PBE0": "+3"}, "its_mean_energy_of_solution_eV": {"from_its_crystal": {"r²SCAN": -2.64, "r²SCAN+rVV10": -2.76, "PBEsol": -1.7}, "from_the_free_atom": {"r²SCAN": -7.27, "r²SCAN+rVV10": -7.65, "PBEsol": -7.36, "HSE06": -7.03, "DD-PBE0": -6.9}}, "references'_moments_μB": {"the_free_atom": 4.0, "an_atom_of_its_crystal": {"r²SCAN": 2.6, "r²SCAN+rVV10": 2.6, "PBEsol": 2.1}}, "mean_charge_levels_over_the_valence_edge_eV": {"r²SCAN": {"+3/+2": 2.11}, "r²SCAN+rVV10": {"+3/+2": 2.11}, "PBEsol": {"+3/+2": 1.9}, "HSE06": {"+3/+2": 2.81}, "DD-PBE0": {"+3/+2": 2.93}}, "methods_agree_on": {"the_stablest_charge": true, "the_sign_from_its_crystal": true, "the_sign_from_the_free_atom": true}, "by_charge": {"+2": {"mean_from_its_crystal_eV": {"r²SCAN": -2.1, "r²SCAN+rVV10": -2.21, "PBEsol": -1.16}, "mean_from_the_free_atom_eV": {"r²SCAN": -6.72, "r²SCAN+rVV10": -7.09, "PBEsol": -6.82, "HSE06": -6.28, "DD-PBE0": -6.24}, "r²SCAN_lowest_sites": {"cell 1": {"from_its_crystal_eV": -2.11, "charge_correction_in_that_eV": 0.26, "film's_bonds_changed": {"broken": {"Nb–O": 2}, "made": {"Nb–O": 5}}, "neighbours_Å": "O 1.97, O 2.00, O 2.09, O 2.10, O 2.11, O 2.29", "guest's_Bader_charge_e": 1.58, "cell's_moment_μB": 4.0, "guest's_Hirshfeld_moment_μB": 3.65, "highest_filled_level": {"over_the_film's_valence_edge_eV": 2.03, "share_on_the_guest": 0.68}, "atoms_within_3.6_Å_of_the_guest_xyz": "O -1.95 -0.28 0.15; O 0.43 -1.66 1.02; O 1.88 0.82 0.38; O -0.10 0.93 -1.89; O -0.56 1.55 1.33; O 0.20 -1.68 -1.54; Nb 1.17 1.81 2.01; O 1.22 -0.06 2.80; Nb -2.65 1.61 0.82; Nb 0.68 -0.52 -3.10; O 2.27 0.16 -2.29; Nb 3.16 -0.29 -0.61; O -2.07 2.48 -0.72; O 2.56 -2.07 -0.57; Nb 0.97 -3.19 -0.27; Nb -0.55 2.81 -1.95; O -1.58 -0.84 -3.10"}, "cell 2": {"from_its_crystal_eV": -2.09, "charge_correction_in_that_eV": 0.28, "film's_bonds_changed": {"broken": {"Nb–O": 6}, "made": {"Nb–O": 7}}, "neighbours_Å": "O 1.95, O 1.98, O 2.01, O 2.12, O 2.14", "guest's_Bader_charge_e": 1.53, "cell's_moment_μB": 4.0, "guest's_Hirshfeld_moment_μB": 3.62, "highest_filled_level": {"over_the_film's_valence_edge_eV": 1.46, "share_on_the_guest": 0.68}, "lowest_empty_level": {"over_the_film's_valence_edge_eV": 2.7, "share_on_the_guest": 0.57}, "atoms_within_3.6_Å_of_the_guest_xyz": "O 0.61 -0.09 -1.85; O 0.52 1.79 0.65; O -2.01 0.13 -0.02; O -0.06 -0.35 2.09; O 1.68 -1.23 0.47; Nb 0.28 -2.26 1.66; Nb 0.55 1.45 2.58; O -1.69 -2.04 -1.49; Nb -2.47 -0.31 -1.85; O -1.99 1.45 -2.35; O -0.05 -3.42 0.17; O -1.78 -2.45 1.81"}}}, "+3": {"mean_from_its_crystal_eV": {"r²SCAN": -2.64, "r²SCAN+rVV10": -2.76, "PBEsol": -1.7}, "mean_from_the_free_atom_eV": {"r²SCAN": -7.27, "r²SCAN+rVV10": -7.65, "PBEsol": -7.36, "HSE06": -7.03, "DD-PBE0": -6.9}, "r²SCAN_lowest_sites": {"cell 1": {"from_its_crystal_eV": -2.59, "charge_correction_in_that_eV": 0.48, "film's_bonds_changed": {"broken": {"Nb–O": 2}, "made": {"Nb–O": 6}}, "neighbours_Å": "O 1.86, O 1.99, O 2.04, O 2.04, O 2.12, O 2.14", "guest's_Bader_charge_e": 1.89, "cell's_moment_μB": 5.0, "guest's_Hirshfeld_moment_μB": 4.07, "highest_filled_level": {"over_the_film's_valence_edge_eV": -0.07, "share_on_the_guest": 0.28}, "lowest_empty_level": {"over_the_film's_valence_edge_eV": 1.93, "share_on_the_guest": 0.74}, "atoms_within_3.6_Å_of_the_guest_xyz": "O -1.84 -0.20 0.18; O 0.48 -1.61 1.07; O 1.83 0.80 0.42; O -0.04 0.96 -1.80; O -0.46 1.54 1.37; O 0.24 -1.58 -1.43; Nb 1.28 1.87 2.08; O 1.28 -0.02 2.87; Nb -2.54 1.70 0.90; Nb 0.75 -0.49 -3.07; O 2.31 0.20 -2.21; O -1.97 2.56 -0.63; Nb 3.25 -0.25 -0.56; Nb 1.02 -3.15 -0.22; O 2.62 -2.00 -0.51; Nb -0.45 2.87 -1.90; O -1.49 -0.77 -3.04"}, "cell 2": {"from_its_crystal_eV": -2.69, "charge_correction_in_that_eV": 0.43, "film's_bonds_changed": {"broken": {"Nb–O": 3}, "made": {"Nb–O": 5}}, "neighbours_Å": "O 1.88, O 1.91, O 1.94, O 1.98, O 2.06", "guest's_Bader_charge_e": 1.83, "cell's_moment_μB": 5.0, "guest's_Hirshfeld_moment_μB": 4.03, "highest_filled_level": {"over_the_film's_valence_edge_eV": 0.29, "share_on_the_guest": 0.3}, "lowest_empty_level": {"over_the_film's_valence_edge_eV": 2.22, "share_on_the_guest": 0.77}, "atoms_within_3.6_Å_of_the_guest_xyz": "O 0.74 1.26 1.19; O -0.02 -0.10 -1.91; O -0.07 -1.83 0.63; O -1.94 -0.39 -0.16; O 1.98 -0.55 -0.20; O -1.17 -0.52 2.54; Nb -1.98 -0.26 -2.07; Nb 2.73 0.35 1.30; Nb -1.90 -2.08 1.28; Nb 1.89 -1.13 -2.19; O -1.62 2.11 1.74; Nb -0.19 1.16 2.98; O 1.00 -2.72 -1.57; O 1.65 0.16 3.13; O -2.41 1.86 -1.87"}}}}, "charges_with_no_value": {"−1": "In r²SCAN an electron lies in the film, away from the guest, in most or all of the cells.", "0": "In r²SCAN an electron lies in the film, away from the guest, in most or all of the cells.", "+1": "In r²SCAN an electron lies in the film, away from the guest, in most or all of the cells."}, "doubts": ["Some of these results are doubtful; see the notes after them."], "notes_on_the_results": {"doubts": ["At charge +2 in cell 2, the film ends 0.42 eV lower in r²SCAN once the guest is taken out again, and that gain isn't counted.", "At charge +3 in cell 2, the film ends 0.32 eV lower in r²SCAN once the guest is taken out again, and that gain isn't counted."]}, "run_times": ["the guest's starting places, by geometry alone, 2 runs: 6 to 7 s each on 4 vCPUs (AMD EPYC 9755).", "relaxations with a learned potential, and not DFT, 20 runs (106 atoms): 5 to 16 s each on one shared H100.", "relaxations at each charge, in r²SCAN at the searches' cutoff, in our DFT code, 2 runs (106 atoms): 218 to 258 s each on one H100.", "relaxations at each charge, in r²SCAN at the searches' cutoff, in our DFT code, 6 runs (106 atoms): 630 to 3,157 s each on 4 vCPUs (AMD EPYC 9755).", "single points in r²SCAN, then r²SCAN+rVV10, then PBEsol, with the search for lower states, in our DFT code, 6 runs (105 to 106 atoms): 90 to 592 s each on 8 vCPUs (AMD EPYC, AMD EPYC 9755, Intel Xeon).", "single points in HSE06, then DD-PBE0, with the search for lower states, in our DFT code, 2 runs (105 atoms): 14 to 19 s each on one H200.", "relaxations of the film with the guest taken out, in r²SCAN at the searches' cutoff, in our DFT code, 4 runs (105 atoms): 118 to 312 s each on 4 vCPUs (AMD EPYC 9755).", "single points in r²SCAN, with the search for lower states, in our DFT code, 4 runs (105 atoms): 109 to 202 s each on 8 vCPUs (AMD EPYC 9755).", "single points in HSE06, then DD-PBE0, with the search for lower states, in our DFT code, 4 runs (106 atoms): 31 to 74 s each on one H100.", "the free atom in r²SCAN, in our DFT code (1 atoms): 56 s on 8 vCPUs (AMD EPYC).", "the free atom in r²SCAN+rVV10, in our DFT code (1 atoms): 90 s on 8 vCPUs (AMD EPYC).", "the free atom in PBEsol, in our DFT code (1 atoms): 75 s on 8 vCPUs (AMD EPYC).", "the free atom in HSE06, in our DFT code (1 atoms): 60 s on 8 vCPUs (AMD EPYC).", "the free atom in DD-PBE0, in our DFT code (1 atoms): 101 s on 8 vCPUs (AMD EPYC 9755).", "the guest's own crystal, relaxed in r²SCAN, in our DFT code (1 atoms): 8 s on 8 vCPUs (AMD EPYC).", "the guest's own crystal, relaxed in r²SCAN+rVV10, in our DFT code (1 atoms): 10 s on 8 vCPUs (AMD EPYC).", "the guest's own crystal, relaxed in PBEsol, in our DFT code (1 atoms): 7 s on 8 vCPUs (AMD EPYC)."]}